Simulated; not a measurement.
{"formula": "Rb2NiPdCl6", "space_group": "Fm-3m", "property": "refractive index and optical absorption", "method": {"name": "r²SCAN+U by independent particles, moved to HSE06's gap, without excitons, local fields, phonons or spin–orbit coupling", "program": "dft", "known_error": "We have no test on magnets, and in our tests on 54 other crystals with direct gaps over 1.2 eV, it missed the refractive index measured below the gap by 3% on average."}, "notes": ["HSE06 can hold up moments and open a false gap in a compound that is really a metal, as many with one d electron or a mixed valence are.", "The onsets share the error of HSE06's gap. In our tests on 44 magnetic insulators of 3d metals, HSE06 missed the measured gap, mostly an edge of absorption, by 0.7 eV on average, and was usually too wide.", "The remaining notes are on the crystal's structure and ground state.", "r²SCAN+U can choose the wrong magnetic order, or give one to a crystal that really has none."], "caution": "Some of these results are doubtful; see the notes after them.", "values": {"refractive_index_at_long_wavelengths": 2.04, "electronic_permittivity": 4.16, "refractive_index_at_589_nm": 2.19, "abbe_number": null, "onset_of_direct_absorption_at_1_per_μm_eV": 2.8, "onset_above_band_gap_eV": 1.2, "onset_of_direct_absorption_at_10_per_μm_eV": 3.17, "direct_absorption_at_589_nm_per_μm": 0, "efficiency_of_an_ideal_solar_cell_0.5_μm_thick_by_direct_absorption_percent": 4.2}, "structure": {"cell": {"a": 9.864}, "sites": [["Rb", "8c", 0.25, 0.25, 0.25], ["Ni", "4a", 0, 0, 0], ["Pd", "4b", 0.5, 0.5, 0.5], ["Cl", "24e", 0.2447, 0, 0]], "relaxed_in": "r²SCAN+U (U = 2.4 eV on Ni)", "starting_structure": "a calculated one from the Open Quantum Materials Database"}, "ground_state": {"method": "r²SCAN+U", "program": "dft", "energy_above_hull_meV_per_atom": 51, "magnetic_order": "ferrimagnetic"}, "notes_on_the_results": {"notes": ["Every transition is moved up by 1.19 eV, which makes the least direct gap 2.20 eV, as in HSE06. The band gap in HSE06 is 1.60 eV, and without a phonon or the flip of a spin nothing is absorbed between the two.", "The transition across r²SCAN+U's least direct gap, at X, is forbidden or nearly so: its Kane energy 2|p|²/m is under 0.01 eV. The first transition at that point whose mean Kane energy is 1 eV or more lies 0.87 eV higher.", "Direct absorption that is under 1 per μm, but can still matter in a thick piece, begins at the least direct gap of 2.20 eV.", "Up to 9 eV, the mean ε₂, smoothed by 0.1 eV, has peaks of 4.6 at 3.4 eV, 6.6 at 3.8 eV and 1.1 at 6.8 eV.", "The index rises by 0.1741 from 656 to 486 nm, for an Abbe number of 6.9, which doesn't count, since the crystal absorbs at or near those wavelengths.", "Sunlight (AM1.5G) offers 25.4 mA/cm² above the band gap of 1.60 eV, of which a film 500 nm thick on a mirror, with no reflection at its front, absorbs 3.7 by direct transitions. With only the radiative loss of a perfect absorber with that gap, a film's efficiency would be 4.2%. That is as uncertain as the absorption near the edge.", "The shift exceeds the gap that it corrects, so the strength of the absorption near the edge is uncertain. Where that absorption is strong, the index is uncertain too, even at long wavelengths. In a magnet one shift for all transitions is crude, and those within an ion's own shell, which colour many such crystals, are missing.", "The remaining notes are on the crystal's structure and ground state.", "The crystal has moments on Pd, which has no U, and in our tests on such compounds the gap in r²SCAN+U was typically a third of HSE06's."]}, "run_times": {"this_property": ["HSE06 single point with band energies (10 atoms, 3×3×3 k-mesh, bands at 3 k-points, spin-polarised): 19 s on 16 vCPUs (Intel Xeon).", "r²SCAN+U single point with independent-particle optics (10 atoms, 6×6×6 k-mesh, 103 bands, k·p interpolation between the k-points, spin-polarised): 48 s on 4 vCPUs (Intel Xeon).", "r²SCAN+U single point with independent-particle optics (10 atoms, 6×6×6 k-mesh, 1 k-point for the optics, 26 empty bands, spin-polarised): 59 s on 4 vCPUs (Intel Xeon).", "Together these used 12 vCPU-minutes."]}}